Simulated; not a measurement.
{"formula": "PdPt4Zn2", "space_group": "R-3m", "property": "plasma frequency and Fermi velocity", "method": {"name": "r²SCAN", "program": "The DFT code and BoltzTraP2 26.3.1", "known_error": "In our tests on 28 metals, its plasma frequencies missed the measured ones by 13% in the median and were mostly too high, most of all in the magnets Fe and FeSn, at 1.7 and 2.6 times the measured."}, "notes": ["BoltzTraP2 interpolated the bands from 564 irreducible k-points. The sums over the Fermi surface are at 300 K, without spin–orbit coupling. The plasma frequency is Drude's, unscreened. All electrons are taken to have one mean free path λ, which isn't calculated. Correlations that make electrons heavier are left out."], "values": {"plasma_frequency_eV": 6.43, "rms_fermi_velocity_1e5_m_per_s": 6.51, "resistivity_times_mean_free_path_1e-16_ohm_m2": 8.51, "lowest_plasma_frequency_eV": 3.41, "highest_plasma_frequency_eV": 7.5, "resistivity_times_mean_free_path_along_best_axis_1e-16_ohm_m2": 6.26, "resistivity_times_mean_free_path_along_worst_axis_1e-16_ohm_m2": 30.1}, "structure": {"cell": {"a": 2.783, "c": 46.043}, "sites": [["Pd", "3a", 0, 0, 0], ["Pt", "6c", 0, 0, 0.1933], ["Pt", "6c", 0, 0, 0.384], ["Zn", "6c", 0, 0, 0.0954]], "relaxed_in": "r²SCAN", "starting_structure": "a calculated one from the Alexandria database"}, "ground_state": {"method": "r²SCAN", "program": "dft", "energy_above_hull_meV_per_atom": 62, "magnetic_order": "none"}, "notes_on_the_results": {"notes": ["The plasma frequency is 7.50 eV in the ab plane and 3.41 along c, with a root mean square of 6.43. On their own k-mesh, these sums have 0.55 states per eV and atom at the Fermi level.", "The resistivity times λ is 6.26 × 10⁻¹⁶ Ω m² in the ab plane and 30.1 along c, with a harmonic mean of 8.51."]}, "run_times": {"this_property": ["r²SCAN single point with band energies, 2 runs (7 atoms, 392 k-points): 18 s (bands at 80 k-points) and 30 s (bands at 256 k-points) on 4 vCPUs (Intel Xeon).", "r²SCAN single point with band energies, 3 runs (7 atoms, 392 k-points): from 7 s (bands at 564 k-points) to 9 s (bands at 320 k-points) on 16 vCPUs (AMD EPYC), summing to 23 s.", "BoltzTraP2, band interpolation and Boltzmann transport, 3 runs (7 atoms, 12 bands): from 24 s (80 irreducible k-points) to 35 s (564 irreducible k-points) on 4 vCPUs (AMD EPYC), summing to 90 s.", "Together these used 15 vCPU-minutes."]}}